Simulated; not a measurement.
{"formula": "InGeS3", "space_group": "C2/m", "property": "electric field gradients and quadrupole couplings", "method": {"name": "r²SCAN+rVV10", "program": "dft", "known_error": "In our tests on 74 crystals, 83 quadrupole couplings of various elements lay typically 10% from the measured ones, and within 25% four times in five, though small ones can be far off."}, "notes": ["The gradients are for atoms at rest. Vzz is the tensor's principal value of largest size. A coupling is the size of eQVzz/h, for the isotope's tabulated quadrupole moment Q (Stone, IAEA, INDC(NDS)-0833, 2021). A site's number counts its element's sites in the structure's order.", "Spin–orbit coupling is left out, which can move the gradients at and beside In. In our tests it moved some heavy elements' by next to nothing, and Bi's in Bi₂Se₃ by over half."], "caution": "The crystal's structure or ground state is in some doubt; see the notes after the results.", "values": {"sites": {"In": {"Vzz_1e21_V_per_m2": -12.2, "asymmetry": 0.01, "Vzz_axis": "at 63° to its shortest bond (to S)", "isotope": "115In", "quadrupole_coupling_size_MHz": 229, "highest_NQR_line_MHz": 38.1}, "Ge": {"Vzz_1e21_V_per_m2": -1.84, "asymmetry": 0.29, "isotope": "73Ge", "quadrupole_coupling_size_MHz": 8.71, "highest_NQR_line_MHz": 1.44}, "S1": {"Vzz_1e21_V_per_m2": -20.2, "asymmetry": 0.61, "isotope": "33S", "quadrupole_coupling_size_MHz": 33.8, "highest_NQR_line_MHz": 17.9}, "S2": {"Vzz_1e21_V_per_m2": 12.7, "asymmetry": 0.72, "isotope": "33S", "quadrupole_coupling_size_MHz": 21.2, "highest_NQR_line_MHz": 11.5}, "S3": {"Vzz_1e21_V_per_m2": 12.2, "asymmetry": 0.09, "isotope": "33S", "quadrupole_coupling_size_MHz": 20.5, "highest_NQR_line_MHz": 10.3}}}, "structure": {"cell": {"a": 12.357, "b": 3.628, "c": 10.1, "beta": 90.83}, "sites": [["In", "4i", 0.0955, 0, 0.4294], ["Ge", "4i", 0.3999, 0, 0.201], ["S", "4i", 0.1456, 0, 0.9227], ["S", "4i", 0.3097, 0, 0.3903], ["S", "4i", 0.4227, 0, 0.7581]], "relaxed_in": "r²SCAN+rVV10", "starting_structure": "a calculated one from the Alexandria database"}, "ground_state": {"method": "r²SCAN+rVV10", "program": "dft", "energy_above_hull_meV_per_atom": 87, "magnetic_order": "none"}, "notes_on_the_results": {"notes": ["By Löwdin's projections, In's p orbital along the axis of Vzz holds 0.65 electrons, and the two across it 0.48 each on average. These counts move charge from anions to cations, so they compare only between sites with like neighbours, and to about 0.03 electron. In our tests an imbalance of under 0.2 electron followed the gradient poorly.", "The remaining notes are on the crystal's structure and ground state.", "The crystal lies 87 meV per atom above another structure of this formula, one from our own calculations in space group R-3.", "At its size, the gap in r²SCAN+rVV10 is typically 20 to 40% too narrow, by our tests, and can be under half the real one."]}, "run_times": {"this_property": ["r²SCAN+rVV10 single point with electric field gradients (10 atoms, 160 k-points): 22 s on 4 vCPUs (AMD EPYC).", "r²SCAN+rVV10 single point (10 atoms, 160 k-points): 26 s on 4 vCPUs (AMD EPYC).", "Together these used 3.2 vCPU-minutes."]}}